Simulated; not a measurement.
{"formula": "RhSbS4", "space_group": "C2/m", "property": "Seebeck coefficient against doping and temperature", "of": {"carriers": "electrons"}, "method": {"name": "Boltzmann equation at a constant relaxation time, on r²SCAN's bands with spin–orbit coupling and without rVV10", "program": "The DFT code and BoltzTraP2 26.3.1", "known_error": "In our only tests with gaps over 1 eV in r²SCAN, on three oxides and TiCoSb, whose gaps reach 2.2 eV, it fell short of all 14 measured coefficients, typically by a third."}, "notes": ["Each mass is that of one parabolic band with as many electrons and the same conductivity or Seebeck coefficient. Those are of the electrons alone, and count the undoped crystal's own among them.", "The values without an axis are for grains of all orientations side by side. In so low a symmetry the axes are the conductivity's principal ones, which are found anew at each doping and temperature.", "While one sign of carrier conducts, the coefficient depends on how the relaxation time changes with energy, and not on its length. The second set of values has scattering in proportion to the density of states, which in doped crystals missed measurements by more, nearly always falling short, and sometimes had the wrong sign.", "Doping only moves the Fermi level in the static crystal's bands, which is crude at 10²¹ per cm³. Phonon drag and polarons are left out, and whether the crystal can be so doped or so heated isn't calculated.", "The remaining notes are on the crystal's structure and ground state.", "The gap in r²SCAN+rVV10 is typically 20 to 30% too narrow, by our tests."], "caution": "Some of these results are doubtful; see the notes after them.", "structure": {"cell": {"a": 11.545, "b": 3.573, "c": 6.148, "beta": 100.78}, "sites": [["Rh", "2a", 0, 0, 0], ["Sb", "2d", 0, 0.5, 0.5], ["S", "4i", 0.1236, 0, 0.3546], ["S", "4i", 0.3873, 0, 0.1127]], "relaxed_in": "r²SCAN+rVV10", "starting_structure": "a calculated one from the Alexandria database"}, "values": {"net_doping_per_cm3": [1e+18, 1e+19, 1e+20, 1e+21], "seebeck_coefficient_microvolt_per_K": {"300 K": [-672, -474, -278, -98], "600 K": [-741, -542, -344, -150], "900 K": [-608, -578, -381, -185]}, "seebeck_coefficient_with_scattering_by_density_of_states_microvolt_per_K": {"300 K": [-645, -447, -255, -98], "600 K": [-726, -528, -331, -138], "900 K": [-652, -558, -361, -162]}, "seebeck_coefficient_by_axis_microvolt_per_K": {"best conducting": {"300 K": [-679, -481, -285, -102], "600 K": [-745, -547, -348, -151], "900 K": [-736, -576, -378, -178]}, "second": {"300 K": [-684, -485, -288, -102], "600 K": [-746, -548, -350, -153], "900 K": [-524, -583, -388, -192]}, "third": {"300 K": [-610, -412, -212, -29], "600 K": [-682, -483, -286, -118], "900 K": [-265, -555, -367, -202]}}, "conductivity_over_relaxation_time_1e18_per_ohm_m_s": {"300 K": [0.011, 0.11, 1.1, 10], "600 K": [0.01, 0.1, 1.0, 9.7], "900 K": [0.011, 0.095, 0.94, 9.1]}, "conductivity_over_relaxation_time_by_axis_1e18_per_ohm_m_s": {"best conducting": {"300 K": [0.016, 0.16, 1.6, 16], "600 K": [0.016, 0.16, 1.6, 16], "900 K": [0.016, 0.15, 1.5, 15]}, "second": {"300 K": [0.012, 0.12, 1.2, 12], "600 K": [0.012, 0.12, 1.2, 12], "900 K": [0.014, 0.12, 1.1, 11]}, "third": {"300 K": [0.0042, 0.042, 0.38, 1.7], "600 K": [0.0023, 0.023, 0.22, 1.5], "900 K": [0.0026, 0.018, 0.18, 1.5]}}, "undoped_seebeck_coefficient_microvolt_per_K": {"600 K": 376, "900 K": 245}, "undoped_seebeck_coefficient_with_scattering_by_density_of_states_microvolt_per_K": {"600 K": 83, "900 K": 18}, "undoped_seebeck_coefficient_by_axis_microvolt_per_K": {"best conducting": {"600 K": 619, "900 K": 444}, "second": {"600 K": -110, "900 K": -317}, "third": {"600 K": 419, "900 K": 487}}, "undoped_conductivity_over_relaxation_time_1e18_per_ohm_m_s": {"600 K": 5.9e-05, "900 K": 0.0066}, "undoped_conductivity_over_relaxation_time_by_axis_1e18_per_ohm_m_s": {"best conducting": {"600 K": 9.2e-05, "900 K": 0.011}, "second": {"600 K": 4.9e-05, "900 K": 0.0054}, "third": {"600 K": 3.6e-05, "900 K": 0.0033}}, "undoped_carriers_of_each_sign_per_cm3": {"600 K": 2100000000000000.0, "900 K": 2.6e+17}, "fermi_level_above_the_conduction_band_bottom_eV": {"300 K": [-0.14, -0.08, -0.02, 0.08], "600 K": [-0.33, -0.21, -0.09, 0.06], "900 K": [-0.53, -0.36, -0.18, 0.03]}, "conductivity_mass_in_electron_masses": {"300 K": [2.6, 2.6, 2.6, 2.8], "600 K": [2.8, 2.8, 2.8, 2.9], "900 K": [3.0, 3.0, 3.0, 3.1]}, "seebeck_mass_in_electron_masses": {"300 K": [4.0, 4.0, 4.0, 3.5], "600 K": [3.4, 3.4, 3.4, 3.1], "900 K": [3.0, 3.0, 3.0, 2.8]}, "highest_power_factor_over_relaxation_time_1e10_W_per_m_K2_s": {"300 K": 11, "600 K": 22, "900 K": 31}, "doping_at_that_power_factor_per_cm3": {"300 K": 4e+20, "600 K": 8e+20, "900 K": 1e+21}, "seebeck_coefficient_at_that_power_factor_microvolt_per_K": {"300 K": -160, "600 K": -169, "900 K": -185}, "gap_of_these_bands_eV": 1.31}, "ground_state": {"method": "r²SCAN+rVV10", "program": "dft", "energy_above_hull_meV_per_atom": 0, "magnetic_order": "none"}, "notes_on_the_results": {"notes": ["The undoped crystal's own electrons and holes change the coefficient by 10 μV/K or more up to 10¹⁸ per cm³ at 900 K, and the second set's often at heavier doping and lower temperature too. Those values hang on the gap, and on giving electrons and holes the same relaxation time. r²SCAN usually makes a gap too narrow. HSE06 gives these bands a gap of 1.69 eV.", "The bands have a gap of 1.31 eV, against a gap of 1.31 eV without spin–orbit coupling.", "Within 0.3 eV of their bottom, the conduction bands have minima at the zone-boundary point k = (0.5, 0.5, −0.5) (2 valleys) and at Γ (one valley, 0.30 eV higher). Here k is in the reciprocal axes of the conventional cell. Valleys with a barrier of under 15 meV between them count as one. Where two bands cross, the interpolation can make the crossing look like a valley.", "The sums count the calculated bands' states within 1.2 eV of the band edges, with BoltzTraP2's limit on the Fermi function's argument (fd._FD_XMAX) set to 60. For the second set, our script finds the mean squared velocity at each energy in bins of 0.005 meV, on up to eight randomly shifted k-meshes.", "BoltzTraP2 interpolated the bands from 500 k-points that symmetry leaves distinct, and misses further points near the edges by about 1 meV. As a check, the sums were repeated with those further points in the interpolation, with other random shifts. That changes the given tables of Seebeck coefficients and conductivities by 4% or less, with a coefficient's size taken as at least 86 μV/K and at most 500.", "The undoped values hang on the gap, and the coefficient above all on the assumption that electrons and holes have the same relaxation time. At 600 K they hold only for a perfect crystal, since a real one's defects can outnumber so few carriers. At 300 K so few carriers cross the gap that they aren't given.", "The highest power factor is sought among the dopings of 10¹⁷ to 10²¹ per cm³ that give the coefficient the carriers' own sign, and leave the Fermi level within 0.5 eV of the gap. At 900 K it is still rising at one of those limits."]}, "run_times": {"this_property": ["r²SCAN single point, 2 runs (6 atoms): 6 s (80 k-points) and 9 s (324 k-points) on 4 vCPUs (AMD EPYC).", "r²SCAN single point with band energies, 2 runs (6 atoms, 80 k-points): 6 s (bands at 42 k-points) and 10 s (bands at 142 k-points) on 4 vCPUs (AMD EPYC).", "r²SCAN+SOC single point with band energies, 3 runs (6 atoms, 80 k-points): from 12 s (bands at 91 k-points) to 19 s (bands at 299 k-points) on 16 vCPUs (AMD EPYC), summing to 46 s.", "BoltzTraP2, band interpolation and Boltzmann transport, 2 runs (6 atoms, 8 bands): 21 s (500 irreducible k-points) and 28 s (540 irreducible k-points) on 4 vCPUs (AMD EPYC).", "BoltzTraP2, band interpolation and search for valleys (6 atoms, 8 bands, 500 irreducible k-points): 5 s on 4 vCPUs (Intel Xeon).", "Together these used 18 vCPU-minutes."]}}